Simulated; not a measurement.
{"material": "amorphous Sn₃₆Zr₂₆Mg₂₀Ga₁₈ oxide", "family": "amorphous oxide semiconductors", "design": {"base": "Sn", "second": "Zr", "second_percent": 26, "third": "Mg", "third_percent": 20, "fourth": "Ga", "fourth_percent": 18}, "nominal_atomic_percent": {"Ga": 6.64, "Mg": 7.38, "O": 63.1, "Sn": 13.28, "Zr": 9.59}, "method": "One cell of this glass, which learned potentials quenched from the melt and DFT then relaxed. One cell's values scatter about the glass's. Springs kept the hot anions from pairing. So fast a quench leaves more disorder than a real glass has, and the composition may really crystallise or unmix. VASP then calculated the cells in r²SCAN+rVV10 at one k-point, without spin. A cell counts as relaxed if no force is over 0.15 eV/Å. A learned potential proposes how the ions follow a strain or a field, and directions in which it slides are pinned. That can leave one cell's modulus a fifth too high. The moduli are Voigt's averages, an upper bound. Neighbours are counted within 1.32 times the cation's usual distance to its three nearest anions, and their means are over the cations. The mean bond length averages each kind of bond's median. The formation energy is from the elements' crystals and molecules, whose runs had their own cutoff and k-meshes, with no correction. The electrons' responses are plain r²SCAN's. The spectrum is of independent electrons on a finer mesh, with the empty bands raised by HSE06's shift. Tauc's line is fitted where α is 30,000 to 200,000 per cm, and no gap is given where it ends well below the cells' lowest transitions. The index is at 633 nm, from ε∞ in a finite field, with that spectrum's dispersion.", "check_against_measurements": {"summary": "Against measurements on dense films and bulk glasses of oxides and oxynitrides, this method's mean error, and its root-mean-square error in a change, were: density 1% low and 5% (45 cases); Young's modulus 18% low and 21% (29 cases); index 1% high and 3% (34 cases); dielectric constant κ 3% low and 37% (76 cases); Tauc gap 13% low and 23% (31 cases, and 1 with no value). Over amorphous materials of all sorts, they were 1% high and 2% for 50 bond lengths, and 1% high and 13% for 53 coordination numbers. No formation energy or thermal conductivity was compared.", "properties": {"density": {"bar": "met", "least_change_taken_as_resolved": "12%"}, "Young's modulus": {"bar": "missed, with an error in a change of 21% (23% among films), against a bar of 11% and 64% for predicting no change", "least_change_taken_as_resolved": "26%"}, "refractive index": {"bar": "missed, with an error in a change of 4.1% among films, against a bar of 3.5% and 19% for predicting no change", "least_change_taken_as_resolved": "7%"}, "dielectric constant κ": {"bar": "missed, with an error in a change of 37% (45% among films), against a bar of 15% and 90% for predicting no change", "least_change_taken_as_resolved": "57%"}, "mean bond length": {"bar": "missed, with an error in a change of 2.7% among films, against a bar of 2% and 22% for predicting no change", "least_change_taken_as_resolved": "4%"}, "mean coordination number": {"bar": "missed, with an error in a change of 13% (15% among films), against a bar of 10% and 69% for predicting no change", "least_change_taken_as_resolved": "17%"}}}, "atoms_in_the_cell": {"Ga": 8, "Mg": 8, "O": 66, "Sn": 14, "Zr": 9}, "density_g_per_cm3": 5.626, "youngs_modulus_gpa": 128.265, "mean_coordination": 5.692, "mean_bond_length_angstrom": 2.059, "formation_energy_ev_per_atom": -2.456, "bulk_modulus_gpa": 96.053, "shear_modulus_gpa": 50.204, "failures": [], "structure_from_the_learned_potential": {"cubic_cell_side_angstrom": 10.848, "positions_angstrom": {"Ga": [[4.874, 10.702, 5.029], [0.434, 9.016, 7.384], [3.082, 5.554, 3.628], [0.503, 7.347, 2.056], [1.604, 1.434, 7.356], [1.439, 4.985, 0.548], [1.421, 6.274, 7.992], [2.047, 10.26, 2.11]], "Mg": [[4.426, 4.234, 9.437], [10.097, 2.511, 0.984], [4.692, 1.835, 7.137], [6.955, 8.306, 5.921], [5.181, 2.875, 4.248], [9.747, 6.345, 5.431], [4.665, 8.407, 3.043], [9.967, 0.864, 8.997]], "O": [[2.841, 9.123, 3.267], [1.778, 6.185, 9.915], [8.461, 10.014, 2.845], [0.394, 7.68, 3.902], [8.679, 0.642, 7.399], [3.373, 6.934, 4.898], [1.003, 10.689, 8.164], [4.846, 6.286, 10.485], [0.588, 9.64, 5.629], [0.238, 10.338, 2.86], [8.377, 1.254, 1.181], [10.625, 8.676, 9.187], [6.489, 5.774, 5.578], [7.18, 1.731, 3.757], [3.643, 9.575, 5.817], [4.219, 1.472, 5.238], [7.012, 6.403, 1.504], [2.928, 2.714, 7.435], [9.909, 5.535, 9.655], [0.16, 2.264, 8.091], [6.156, 3.758, 10.637], [9.625, 0.509, 4.857], [7.909, 3.321, 8.406], [9.45, 2.551, 10.022], [8.728, 5.559, 7.185], [6.22, 8.004, 4.111], [0.562, 4.738, 7.176], [4.541, 8.462, 1.087], [10.678, 7.216, 7.123], [10.229, 2.62, 2.959], [2.249, 6.328, 1.878], [2.069, 1.23, 2.656], [5.628, 9.433, 9.309], [2.122, 8.047, 7.211], [6.473, 4.223, 3.164], [9.677, 7.983, 1.294], [8.612, 4.048, 1.306], [1.504, 8.637, 0.941], [7.934, 7.091, 10.085], [10.773, 5.679, 1.434], [5.44, 4.687, 7.776], [7.112, 9.438, 0.898], [6.171, 1.21, 8.788], [4.686, 6.106, 2.762], [4.35, 3.024, 2.333], [3.752, 0.134, 8.151], [8.43, 10.69, 9.842], [5.27, 10.36, 3.292], [3.801, 2.26, 10.032], [3.364, 4.407, 0.452], [1.097, 3.187, 0.638], [2.848, 0.128, 0.391], [2.956, 5.444, 7.389], [7.922, 8.527, 7.704], [8.794, 8.073, 5.191], [10.831, 0.181, 0.081], [5.253, 7.693, 7.125], [6.303, 2.558, 6.167], [1.289, 2.014, 5.561], [4.029, 4.388, 5.08], [6.512, 10.441, 6.123], [8.735, 5.548, 3.848], [5.851, 1.002, 0.612], [1.548, 4.741, 4.274], [3.017, 8.677, 9.566], [8.68, 3.295, 5.505]], "Sn": [[7.93, 1.348, 5.683], [4.62, 0.426, 9.984], [0.447, 1.312, 3.922], [2.113, 8.461, 4.987], [8.927, 5.97, 0.695], [6.81, 6.236, 3.585], [7.174, 4.259, 6.81], [7.259, 10.344, 8.241], [9.145, 7.147, 8.492], [3.923, 9.003, 7.766], [2.134, 3.943, 6.019], [9.826, 9.381, 4.216], [3.153, 7.275, 0.234], [4.599, 5.94, 6.377]], "Zr": [[1.32, 9.838, 10.08], [6.2, 7.937, 0.008], [9.87, 3.86, 8.406], [5.267, 4.627, 1.382], [6.791, 0.276, 2.288], [8.481, 3.567, 3.361], [9.148, 9.98, 0.861], [2.922, 2.37, 1.028], [7.421, 2.226, 10.293]]}}, "structure_relaxed_by_dft": {"cubic_cell_side_angstrom": 10.82, "positions_angstrom": {"Ga": [[4.853, 10.689, 5.006], [0.404, 9.008, 7.362], [3.067, 5.527, 3.613], [0.482, 7.302, 2.063], [1.712, 1.412, 7.409], [1.414, 4.949, 0.548], [1.414, 6.27, 7.97], [2.034, 10.222, 2.106]], "Mg": [[4.368, 4.224, 9.39], [10.101, 2.409, 0.978], [4.736, 1.883, 7.114], [6.932, 8.28, 5.923], [5.175, 2.89, 4.227], [9.762, 6.32, 5.384], [4.648, 8.381, 3.023], [9.978, 0.871, 8.963]], "O": [[2.821, 9.069, 3.263], [1.751, 6.167, 9.894], [8.416, 9.944, 2.829], [0.375, 7.636, 3.914], [8.676, 0.676, 7.379], [3.34, 6.897, 4.91], [0.951, 10.657, 8.153], [4.818, 6.268, 10.45], [0.58, 9.634, 5.599], [0.219, 10.308, 2.846], [8.374, 1.224, 1.178], [10.568, 8.644, 9.19], [6.475, 5.775, 5.567], [7.174, 1.732, 3.729], [3.637, 9.551, 5.802], [4.213, 1.498, 5.237], [6.982, 6.384, 1.491], [2.988, 2.755, 7.439], [9.908, 5.504, 9.633], [0.276, 2.284, 8.16], [6.12, 3.761, 10.591], [9.589, 0.501, 4.838], [7.902, 3.316, 8.388], [9.446, 2.539, 9.995], [8.717, 5.559, 7.168], [6.189, 7.999, 4.116], [0.554, 4.737, 7.123], [4.529, 8.438, 1.072], [10.651, 7.202, 7.096], [10.216, 2.591, 2.952], [2.222, 6.311, 1.88], [2.076, 1.22, 2.679], [5.58, 9.437, 9.248], [2.106, 8.047, 7.195], [6.462, 4.227, 3.166], [9.63, 7.93, 1.272], [8.546, 3.99, 1.256], [1.472, 8.614, 0.941], [7.881, 7.002, 10.03], [10.718, 5.613, 1.464], [5.43, 4.661, 7.754], [7.086, 9.416, 0.85], [6.131, 1.228, 8.734], [4.664, 6.114, 2.75], [4.35, 3.03, 2.331], [3.645, 0.162, 8.134], [8.421, 10.677, 9.803], [5.233, 10.337, 3.263], [3.777, 2.267, 10.013], [3.342, 4.4, 0.466], [1.092, 3.142, 0.646], [2.845, 0.128, 0.396], [2.957, 5.436, 7.401], [7.904, 8.519, 7.695], [8.759, 8.032, 5.183], [10.818, 0.192, 0.098], [5.234, 7.669, 7.127], [6.317, 2.582, 6.124], [1.299, 1.985, 5.597], [4.017, 4.377, 5.063], [6.5, 10.429, 6.113], [8.727, 5.547, 3.799], [5.848, 1.012, 0.59], [1.524, 4.714, 4.268], [3.004, 8.637, 9.545], [8.7, 3.305, 5.487]], "Sn": [[7.926, 1.368, 5.658], [4.597, 0.447, 9.947], [0.462, 1.298, 3.944], [2.098, 8.432, 4.989], [8.896, 5.926, 0.686], [6.799, 6.239, 3.578], [7.174, 4.273, 6.799], [7.248, 10.342, 8.207], [9.129, 7.128, 8.473], [3.905, 8.992, 7.751], [2.129, 3.921, 6.011], [9.784, 9.347, 4.205], [3.127, 7.246, 0.239], [4.584, 5.92, 6.366]], "Zr": [[1.323, 9.812, 10.057], [6.175, 7.912, 10.786], [9.881, 3.841, 8.38], [5.264, 4.64, 1.369], [6.772, 0.271, 2.27], [8.471, 3.56, 3.332], [9.13, 9.947, 0.848], [2.918, 2.354, 1.05], [7.418, 2.261, 10.264]]}}, "run_times": ["melt and quench on the learned potential PET-MAD-S 1.6 (with VASP's single points, to correct its pressure), 6 runs (97 to 105 atoms): 2,832 to 5,718 s each on 16 vCPUs (AMD EPYC, Intel Xeon).", "r²SCAN+rVV10 relaxation in VASP, 6 runs (97 to 105 atoms): 476 to 1,902 s each on 16 vCPUs (AMD EPYC, Intel Xeon).", "r²SCAN response to a field in VASP, 4 runs (97 to 100 atoms): 1,462 to 1,931 s each on 16 vCPUs (AMD EPYC, Intel Xeon).", "r²SCAN+rVV10 force constants in VASP, 4 runs (97 to 100 atoms): 1,384 to 1,538 s each on 16 vCPUs (AMD EPYC, Intel Xeon).", "r²SCAN+rVV10 elastic constants in VASP, 6 runs (97 to 105 atoms): 1,782 to 2,848 s each on 16 vCPUs (AMD EPYC, Intel Xeon).", "HSE06 levels in VASP, 4 runs (97 to 100 atoms): 190 to 354 s each on 16 vCPUs (AMD EPYC, Intel Xeon).", "r²SCAN optical spectrum in VASP, 4 runs (97 to 100 atoms): 1,316 to 2,202 s each on 16 vCPUs (AMD EPYC, Intel Xeon)."]}